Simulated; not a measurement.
{"formula": "Ca2RhIr3Sb4", "space_group": "P-4m2", "property": "Mössbauer parameters", "of": {"nucleus": "121Sb"}, "method": {"name": "r²SCAN", "program": "dft", "known_error": "In our tests its isomer shifts missed 16 measured ones by 0.5 mm/s on average, and its quadrupole couplings missed 83 measured ones of various elements, three of them Sb's, by 10% in the median."}, "notes": ["The parameters are for atoms at rest. Velocities are for the γ ray of 37.13 keV. The coupling is eQVzz, for the ground level's tabulated quadrupole moment Q of −543 mb (Stone, IAEA, INDC(NDS)-0833, 2021). A site's number counts its element's sites in the structure's order.", "The hyperfine field rests on the calculated magnetic order, leaves out its orbital and dipolar parts, and isn't given as a value. At Sb in Pd₂MnSb it was 15% too large (Phys. Rev. C 13, OSTI 7362589).", "The isomer shift is against InSb, from the density at the nucleus by a straight line that is fitted to the measured shifts of 16 sites. In our tests that line put InSb itself at +0.47 mm/s, and not at zero. How well it ranks similar crystals hasn't been tested.", "Spin–orbit coupling is left out, which can move the gradients at and beside Ir and Sb. In our tests it moved some heavy elements' by next to nothing, and Bi's in Bi₂Se₃ by over half.", "The gradients are those of the magnetic state, whose order, uneven filling of the orbitals or slight distortion can give a site a gradient or an asymmetry that the structure's symmetry forbids."], "caution": "The crystal's structure or ground state is in some doubt; see the notes after the results.", "values": {"sites": {"Sb1": {"isomer_shift_mm_per_s": 2.09, "quadrupole_coupling_mm_per_s": 5.55, "Vzz_1e21_V_per_m2": -12.6, "asymmetry": 0, "Vzz_axis": "along c", "contact_hyperfine_field_T": null}, "Sb2": {"isomer_shift_mm_per_s": 2.13, "quadrupole_coupling_mm_per_s": 5.51, "Vzz_1e21_V_per_m2": -12.6, "asymmetry": 0, "Vzz_axis": "along c", "contact_hyperfine_field_T": null}, "Sb3": {"isomer_shift_mm_per_s": 2.34, "quadrupole_coupling_mm_per_s": 2.93, "Vzz_1e21_V_per_m2": -6.67, "asymmetry": 0.24, "Vzz_axis": "along c (towards a neighbouring Ir)", "contact_hyperfine_field_T": null}}, "mean_isomer_shift_mm_per_s": 2.23}, "structure": {"cell": {"a": 4.489, "c": 10.615}, "sites": [["Ca", "2g", 0, 0.5, 0.2459], ["Rh", "1a", 0, 0, 0], ["Ir", "1b", 0.5, 0.5, 0], ["Ir", "2g", 0, 0.5, 0.6258], ["Sb", "1c", 0.5, 0.5, 0.5], ["Sb", "1d", 0, 0, 0.5], ["Sb", "2g", 0, 0.5, 0.8686]], "relaxed_in": "r²SCAN", "starting_structure": "a calculated one from the Alexandria database"}, "ground_state": {"method": "r²SCAN", "program": "dft", "energy_above_hull_meV_per_atom": 60, "magnetic_order": "ferromagnetic", "kind_of_order_is_decided_in_this_method": false}, "notes_on_the_results": {"notes": ["At Sb1 the calculation gives a contact hyperfine field of +0.5 T, counted as positive along the crystal's net spin moment.", "At Sb2 the calculation gives a contact hyperfine field of −0.6 T, counted as positive along the crystal's net spin moment.", "At Sb3 the calculation gives a contact hyperfine field of +3.1 T, counted as positive along the crystal's net spin moment.", "By Löwdin's projections, Sb1's valence shell holds 1.55 s and 3.38 p electrons, of which the p orbital along the axis of Vzz holds 1.27 electrons, and the two across it 1.05 each on average; Sb2's valence shell holds 1.55 s and 3.38 p electrons, of which the p orbital along the axis of Vzz holds 1.27 electrons, and the two across it 1.06 each on average; Sb3's valence shell holds 1.54 s and 3.49 p electrons, of which the p orbital along the axis of Vzz holds 1.17 electrons, and the two across it 1.16 each on average. These counts move charge from anions to cations, so they compare only between sites with like neighbours, and to about 0.03 electron. In our tests such counts followed large changes of a gradient, but not always those of about 10%. In a few test crystals an s electron was worth about −19 mm/s of shift, and a p electron +1.", "The remaining notes are on the crystal's structure and ground state.", "The magnetic order is undecided, since the lowest states are too close to rank with confidence. DFT often gives a metal weak moments that the real one lacks, so this one's may not be real."]}, "run_times": {"this_property": ["r²SCAN single point with electric field gradients, 2 runs (10 atoms, spin-polarised): 68 s (864 k-points) and 1.8 min (1,960 k-points) on 16 vCPUs (AMD EPYC).", "r²SCAN single point (10 atoms, 512 k-points, spin-polarised): 57 s on 16 vCPUs (AMD EPYC).", "Together these used 62 vCPU-minutes."]}}